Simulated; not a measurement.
{"formula": "CoRe2O8·4H2O", "space_group": "P-1", "property": "effective masses", "method": {"name": "r²SCAN+U+rVV10 without spin–orbit coupling or phonons, as the bare bands' conductivity masses, averaged over each edge's carriers at 300 K", "program": "The DFT code and BoltzTraP2 26.3.1"}, "notes": ["A carrier's mass is the harmonic mean over directions.", "The distance to the next band is the least at one k-point, among the states within 0.1 eV of the edge.", "A density-of-states mass is that of one band with both spins which would hold as many carriers.", "Spin–orbit coupling on its heavy atoms can change the masses markedly.", "The moments are held in their order, which a real crystal may have lost at 300 K. Another order, even of nearly the same energy, can halve or double a heavy mass.", "Values are capped at 50 mₑ. A heavier mass is only rough, and the interpolation's noise can make it far too light.", "These masses can depend strongly on the U, and with the same U two codes differed by a quarter in one of our tests. Real carriers in such a crystal may hop as small polarons, which are left out.", "Coordinates of k are in the reciprocal axes of the conventional cell.", "The remaining notes are on the crystal's structure and ground state.", "In our tests on oxides, the gap in r²SCAN with a U missed measured ones by 0.5 eV on average, and was about as often too wide as too narrow.", "r²SCAN+U+rVV10 can choose the wrong magnetic order, or give one to a crystal that really has none."], "caution": "Some of these results are doubtful; see the notes after them.", "values": {"electron_mass_mₑ": 5.9, "electron_masses_by_direction_mₑ": {"at 10° from [1−1−1]": 2.7, "at 7° from [11−1]": 9.3, "at 11° from [1−11]": 30}, "electron_density_of_states_mass_mₑ": 7.1, "effective_density_of_conduction_states_at_300_K_per_cm3": 4.8e+20, "conduction_bottom_at": "near k = (0.37, 0.09, −0.25)", "distance_to_the_next_conduction_band_of_its_spin_eV": 0.03, "distance_to_the_conduction_bottom_of_the_other_spin_eV": 0.03, "hole_mass_mₑ": "over 50", "hole_masses_by_direction_mₑ": {"at 15° from b": 48, "at 16° from the normal to the bc plane": "over 50", "at 8° from the normal to the ab plane": "over 50"}, "hole_density_of_states_mass_mₑ": 17, "effective_density_of_valence_states_at_300_K_per_cm3": 1.7e+21, "valence_top_at": "zone-boundary point k = (0.5, 0, 0)", "distance_to_the_next_valence_band_of_its_spin_eV": 0.07, "distance_to_the_valence_top_of_the_other_spin_eV": 0.37}, "structure": {"cell": {"a": 6.842, "b": 6.263, "c": 6.992, "alpha": 65.76, "beta": 70.64, "gamma": 71.7}, "sites": [["Co", "1a", 0, 0, 0], ["Re", "2i", 0.4283, 0.6706, 0.709], ["O", "2i", 0.0215, 0.3389, 0.776], ["O", "2i", 0.1358, 0.0799, 0.1779], ["O", "2i", 0.2968, 0.8986, 0.814], ["O", "2i", 0.3053, 0.3158, 0.3866], ["O", "2i", 0.3251, 0.7148, 0.4985], ["O", "2i", 0.3946, 0.3994, 0.9079], ["H", "2i", 0.1294, 0.3347, 0.6442], ["H", "2i", 0.0988, 0.5356, 0.2677], ["H", "2i", 0.1988, -0.045, 0.2935], ["H", "2i", 0.2369, 0.1834, 0.0883]], "relaxed_in": "r²SCAN+U+rVV10 (U = 2.3 eV on Co)", "starting_structure": "a calculated one from the Materials Project"}, "ground_state": {"method": "r²SCAN+U+rVV10", "program": "dft", "energy_above_hull_meV_per_atom": 0, "magnetic_order": "ferromagnetic", "kind_of_order_is_decided_in_this_method": false}, "notes_on_the_results": {"notes": ["The valence band comes within 0.02 eV of its top at a point near k = (0.37, 0.09, −0.25) too.", "Holes, whose edge lies at the zone-boundary point k = (0.5, 0, 0): 48.4 mₑ at 15° from b, 79 at 16° from the normal to the bc plane and 170 at 8° from the normal to the ab plane, with a harmonic mean of 77. Their band comes within 0.02 eV of that edge at a point near k = (0.37, 0.09, −0.25), where the gap counts as direct. Their density-of-states mass, that of one band with both spins which would hold as many carriers as all their valleys do, is 16.6 mₑ. At the edge's own wavevector, the next band of its spin lies 0.10 eV lower. Among the states within 0.1 eV of the edge, that vertical distance falls to about 0.07 eV. The other spin's edge lies about 0.37 eV lower.", "The remaining notes are on the crystal's structure and ground state.", "The magnetic order is undecided, since the lowest states are too close to rank with confidence."], "on_the_method": {"known_error": "We have no test on magnets or on crystals of molecules or on bands as narrow as its electrons' and holes', whose masses depend strongly on the functional and the U, and whose real carriers often hop as small polarons."}}, "run_times": {"this_property": ["r²SCAN+U+rVV10 single point with band energies, 5 runs (23 atoms, 180 k-points, spin-polarised): from 28 s (bands at 2 k-points) to 62 s (bands at 320 k-points) on 16 vCPUs (AMD EPYC), summing to 3.9 min.", "BoltzTraP2, band interpolation and Boltzmann transport (23 atoms, 11 bands, 390 irreducible k-points): 7 s on 4 vCPUs (AMD EPYC).", "Together these used 63 vCPU-minutes."]}}